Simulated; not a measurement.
{"formula": "Li5CrCl8", "space_group": "Cmmm", "property": "dielectric response", "method": {"name": "r²SCAN+U (U = 1 eV on Cr) finite displacements for the vibrations and the Born charges, by forces and Berry phases, and HSE06 perturbation theory for the electronic permittivity, at 0 K, in its magnetic order", "program": "dft", "known_error": "In our tests of this method on magnetic insulators in which HSE06 gave a value, most of them with a U, the electronic permittivity was typically 5% from the measured one (12 crystals, whose mean errors reached 10%), and the static one typically 7% (15, many measured at room temperature, whose mean errors reached 21%)."}, "notes": ["The indices and the reflectance, at normal incidence, hold well below the gap and above the vibrations, and the polarisability is by Clausius and Mossotti's relation. A single permittivity is a mean over directions, and the single index and the reflectance follow from the mean electronic permittivity. The principal indices are listed lowest first, and the birefringence is their spread.", "Tensors have x along a and y in the plane of a and b, and a Born tensor is that of the atom at its site's listed position, with a row for each direction of the field. An element's sites are numbered in the structure's order.", "The listed frequencies are harmonic, at Γ and transverse, with each degenerate set given once. Stability away from Γ wasn't calculated.", "The remaining notes are on the crystal's structure and ground state.", "In our tests on five chlorides and bromides, the gap in r²SCAN with a U was up to 1.5 eV too narrow.", "r²SCAN+U can choose the wrong magnetic order, or give one to a crystal that really has none."], "caution": "Some of these results are doubtful; see the notes after them.", "structure": {"cell": {"a": 7.239, "b": 10.158, "c": 7.229}, "sites": [["Li", "2a", 0, 0, 0], ["Li", "8m", 0.25, 0.25, 0.233], ["Cr", "2d", 0, 0, 0.5], ["Cl", "4i", 0, 0.2482, 0], ["Cl", "4j", 0, 0.233, 0.5], ["Cl", "8o", 0.2303, 0, 0.2683]], "relaxed_in": "r²SCAN+U (U = 1 eV on Cr)", "starting_structure": "a calculated one from the Materials Project"}, "values": {"static_permittivity": 8.2, "electronic_permittivity": 2.98, "ionic_permittivity": 5.22, "refractive_index": 1.73, "principal_refractive_indices": [1.707, 1.725, 1.746], "birefringence": 0.039, "reflectance_below_the_gap": 0.071, "electronic_polarisability_Å3_per_formula_unit": 25.2, "static_permittivity_tensor": [[7.85, 0, 0], [0, 7.82, 0], [0, 0, 8.93]], "electronic_permittivity_tensor": [[2.91, 0, 0], [0, 2.98, 0], [0, 0, 3.05]], "born_charges_e": [{"site": "Li1", "mean": 1.09, "tensor": [[0.7, 0, 0], [0, 1.08, 0], [0, 0, 1.48]]}, {"site": "Li2", "mean": 1.17, "tensor": [[1.17, 0.31, 0], [0.3, 1.15, 0], [0, 0, 1.18]]}, {"site": "Cr", "mean": 2.32, "tensor": [[2.11, 0, 0], [0, 2.33, 0], [0, 0, 2.52]]}, {"site": "Cl1", "mean": -1.15, "tensor": [[-1.22, 0, 0], [0, -0.89, 0], [0, 0, -1.34]]}, {"site": "Cl2", "mean": -0.97, "tensor": [[-0.77, 0, 0], [0, -1.35, 0], [0, 0, -0.79]]}, {"site": "Cl3", "mean": -0.96, "tensor": [[-0.88, 0, 0.39], [0, -0.88, 0], [0.4, 0, -1.11]]}], "infrared_active_frequencies_cm-1": [90, 131, 131, 133, 162, 181, 190, 200, 201, 224, 226, 227, 240, 250, 254, 303, 341, 373, 388], "permittivity_that_each_adds": [0.34, 0.2, 0.0, 0.0, 0.11, 0.0, 0.51, 0.32, 0.0, 0.97, 0.69, 0.77, 0.24, 0.63, 0.29, 0.09, 0.01, 0.04, 0.01], "other_optical_frequencies_cm-1": [102, 107, 112, 123, 128, 169, 176, 188, 190, 191, 207, 211, 212, 230, 234, 243, 247, 257, 283, 350], "highest_polar_longitudinal_frequency_cm-1": 398}, "ground_state": {"method": "r²SCAN+U", "program": "dft", "energy_above_hull_meV_per_atom": 0, "magnetic_order": "ferromagnetic", "kind_of_order_is_decided_in_this_method": false}, "notes_on_the_results": {"notes": ["Those differ slightly, which adds to the error of any difference between the runs, and can by itself fail a check.", "Perturbation theory here doesn't take r²SCAN with spin, so the electronic permittivity is HSE06's, on the same structure. The field's k-mesh was a little too coarse. So HSE06's response is corrected by half of the change that PBEsol+U shows from that mesh to a converged one, since HSE06's electronic permittivity changed by about that share in our tests. Uncorrected, the mean electronic permittivity is 2.95.", "Of the 5.22 that the ions add to the mean permittivity, 0.97 comes from the vibration at 224 cm⁻¹ (kinetic energy 74% Li and 25% Cl), 0.77 from that at 227 cm⁻¹ (52% Cl and 44% Li) and 0.69 from that at 226 cm⁻¹ (54% Li and 46% Cl). The lowest vibration that adds 0.1 or more is at 90 cm⁻¹ (74% Cl and 17% Li), and adds 0.34. The polar vibrations' mean frequency, weighted by what each adds and taken over inverse squares, is 188 cm⁻¹.", "The lowest optical vibration's kinetic energy is 74% Cl and 17% Li, and the highest one's 73% Li and 19% Cr.", "The structure's symmetry forbids piezoelectricity.", "For comparison, the crystal was relaxed again and calculated wholly in PBEsol, with a U of 2.8 eV on Cr. Its volume there is 2.6% smaller. Its gap on the k-mesh is then 2.56 eV. That gives a mean electronic permittivity of 3.29 and a static one of 8.20, with the lowest vibration at 91 cm⁻¹. That relaxation, and any run in PBEsol with phonons or Berry phases, count in this record's times, but not in its values.", "The remaining notes are on the crystal's structure and ground state.", "The magnetic order is undecided, since the lowest states are too close to rank with confidence.", "The gap depends on the order: in r²SCAN+U and on the same k-points, another state, with opposed spins and no net moment, has a gap that is 0.07 eV wider."]}, "run_times": {"this_property": ["r²SCAN+U finite-difference Γ-point phonons with their ground state (14 atoms, 48 k-points, spin-polarised): 62 s on 16 vCPUs (AMD EPYC).", "r²SCAN+U single point with Berry-phase polarisation, 11 runs (14 atoms, 4×4×4 k-mesh, spin-polarised): 11 to 32 s each on 4 vCPUs, summing to 4.0 min.", "r²SCAN+U single point with Berry-phase polarisation, 7 runs (14 atoms, 4×4×4 k-mesh, spin-polarised): 7 to 17 s each on 16 vCPUs, summing to 83 s.", "HSE06 single point (14 atoms, 8 k-points, spin-polarised): 12 s on 16 vCPUs (Intel Xeon).", "HSE06 DFPT permittivity and Born charges with their ground state (14 atoms, 8 k-points, spin-polarised): 6.7 min on 16 vCPUs (AMD EPYC).", "PBEsol+U single point, 2 runs (14 atoms, spin-polarised): 10 s (48 k-points) and 23 s (144 k-points) on 4 vCPUs (AMD EPYC).", "PBEsol+U single point (14 atoms, 144 k-points, spin-polarised): 13 s on 4 vCPUs (AMD EPYC).", "PBEsol+U single point with band energies, 2 runs (14 atoms, 144 k-points, spin-polarised): 7 s (bands at 32 k-points) and 12 s (bands at 57 k-points) on 16 vCPUs (AMD EPYC).", "PBEsol+U single point with band energies (14 atoms, 144 k-points, bands at 10 k-points, spin-polarised): 21 s on 4 vCPUs (AMD EPYC).", "PBEsol+U DFPT permittivity and Born charges with their ground state (14 atoms, 8 k-points, spin-polarised): 54 s on 4 vCPUs (AMD EPYC).", "PBEsol+U DFPT permittivity and Born charges with their ground state (14 atoms, 60 k-points, further k-points of its own for the field's response, spin-polarised): 29 s on 16 vCPUs (AMD EPYC).", "PBEsol+U relaxation (14 atoms, 48 k-points, spin-polarised, 6 steps): 21 s on 4 vCPUs (AMD EPYC).", "PBEsol+U single point with band energies, 2 runs (14 atoms, 144 k-points, spin-polarised): 11 s (bands at 32 k-points) and 13 s (bands at 56 k-points) on 16 vCPUs (AMD EPYC).", "PBEsol+U single point with band energies (14 atoms, 144 k-points, bands at 10 k-points, spin-polarised): 22 s on 4 vCPUs (AMD EPYC).", "PBEsol+U DFPT Γ-point phonons, permittivity and Born charges with their ground state (14 atoms, 60 k-points, further k-points of its own for the field's response, spin-polarised): 59 s on 16 vCPUs (Intel Xeon).", "Together these used 3.5 vCPU-hours."]}}